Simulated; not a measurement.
{"formula": "CaSn2Sb2", "space_group": "R-3m", "property": "electric field gradients and quadrupole couplings", "method": {"name": "r²SCAN+rVV10", "program": "dft", "known_error": "In our tests on 74 crystals, 83 quadrupole couplings of various elements lay typically 10% from the measured ones, and within 25% four times in five, though small ones can be far off."}, "notes": ["The gradients are for atoms at rest. Vzz is the tensor's principal value of largest size. A coupling is the size of eQVzz/h, for the isotope's tabulated quadrupole moment Q (Stone, IAEA, INDC(NDS)-0833, 2021).", "Spin–orbit coupling is left out, which can move the gradients at and beside Sn and Sb. In our tests it moved some heavy elements' by next to nothing, and Bi's in Bi₂Se₃ by over half."], "caution": "Some of these results are doubtful; see the notes after them.", "values": {"sites": {"Ca": {"Vzz_1e21_V_per_m2": 0.3, "asymmetry": 0.0, "isotope": "43Ca", "quadrupole_coupling_size_MHz": 0.294, "highest_NQR_line_MHz": 0.063}, "Sn": {"Vzz_1e21_V_per_m2": -3.72, "asymmetry": 0.0}, "Sb": {"Vzz_1e21_V_per_m2": -6.58, "asymmetry": 0.0, "Vzz_axis": "along c", "isotope": "121Sb", "quadrupole_coupling_size_MHz": 86.4, "highest_NQR_line_MHz": 25.9}}}, "structure": {"cell": {"a": 4.416, "c": 26.991}, "sites": [["Ca", "3a", 0, 0, 0], ["Sn", "6c", 0, 0, 0.2059], ["Sb", "6c", 0, 0, 0.4056]], "relaxed_in": "r²SCAN+rVV10", "starting_structure": "a calculated one from the Alexandria database"}, "ground_state": {"method": "r²SCAN+rVV10", "program": "dft", "energy_above_hull_meV_per_atom": 0, "magnetic_order": "none"}, "notes_on_the_results": {"notes": ["By Löwdin's projections, Sb's p orbital along the axis of Vzz holds 1.32 electrons, and the two across it 1.22 each on average. These counts move charge from anions to cations, so they compare only between sites with like neighbours, and to about 0.03 electron. In our tests an imbalance of under 0.2 electron followed the gradient poorly.", "At Ca and Sn, a coarser mesh of k-points may change the gradient by up to a quarter, or by 0.04 × 10²¹ V/m² where it is small."]}, "run_times": {"this_property": ["r²SCAN+rVV10 single point with electric field gradients (5 atoms, 2,700 k-points): 10 s on 16 vCPUs (AMD EPYC).", "r²SCAN+rVV10 single point with electric field gradients (5 atoms, 1,350 k-points): 25 s on 4 vCPUs (AMD EPYC).", "r²SCAN+rVV10 single point (5 atoms, 722 k-points): 19 s on 4 vCPUs (AMD EPYC).", "Together these used 5.6 vCPU-minutes."]}}